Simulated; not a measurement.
{"formula": "Ga7AlSb8", "space_group": "F-43m", "property": "spin–orbit splittings at the band edges", "method": {"name": "r²SCAN with spin–orbit coupling", "program": "dft", "known_error": "In our tests on 11 semiconductors with no atom heavier than tellurium, r²SCAN's split-off energies were typically 5% under the measured ones (in Carrier and Wei, arXiv:cond-mat/0403409), while its gaps are usually too narrow, and its spin splittings have had only one test against measurement (Sakano et al., arXiv:1205.3005)."}, "notes": ["The bands, and so the gap, were made self-consistent with spin–orbit coupling, with no atom moved.", "The remaining notes are on the crystal's structure and ground state.", "Without spin–orbit coupling, a narrow gap in r²SCAN+rVV10 of a compound of Sb, Te, Hg or Tl can be too wide as well as too narrow.", "With spin–orbit coupling a gap in r²SCAN+rVV10 is usually too narrow, so it needn't be nearer the real one than the gap without."], "values": {"r²SCAN_gap_without_the_coupling_eV": 0.59, "r²SCAN_gap_with_the_coupling_eV": 0.37, "valence_top_at": "Γ", "conduction_bottom_at": "Γ", "valence_split_off_energy_eV": 0.7, "valence_spin_splitting_meV": 0, "conduction_spin_splitting_meV": 0, "conduction_spin_splitting_coefficient_α_eV_Å": "under 0.05"}, "structure": {"cell": {"a": 12.222}, "sites": [["Ga", "4a", 0, 0, 0], ["Ga", "24g", 0.0002, 0.25, 0.25], ["Al", "4b", 0.5, 0.5, 0.5], ["Sb", "16e", 0.3746, 0.3746, 0.3746], ["Sb", "16e", 0.875, 0.875, 0.875]], "relaxed_in": "r²SCAN+rVV10", "starting_structure": "an ordered model of a disordered alloy, made by putting other elements into a structure from the Materials Project or the Crystallography Open Database and relaxing it with the learned potential PET-OMat"}, "ground_state": {"method": "r²SCAN+rVV10", "program": "dft", "energy_above_hull_meV_per_atom": 1, "magnetic_order": "none"}, "notes_on_the_results": {"notes": ["Without the coupling, the valence edge at Γ is a threefold level. With it, the edge there is fourfold, counting spins, and a twofold level lies 695 meV lower, which is the split-off energy.", "Without the coupling, the conduction edge isn't a threefold level that lies clear of the other bands, so it gets no split-off energy.", "Spins at the valence edge: the band's two branches lie within 1 meV of each other. At Γ the level is fourfold, or nearly, so no one linear coefficient describes it.", "Spins at the conduction edge: the band's two branches lie within 1 meV of each other. Near Γ they have no splitting that is linear in k, or one with a coefficient under 0.05 eV Å."]}, "run_times": {"this_property": ["r²SCAN single point, 2 runs (16 atoms): 11 s (3×3×3 k-mesh) and 19 s (5×5×5 k-mesh) on 4 vCPUs (AMD EPYC).", "r²SCAN single point with band energies (16 atoms, 4×4×4 k-mesh, bands at 32 k-points): 13 s on 16 vCPUs (AMD EPYC).", "r²SCAN single point with band energies, 2 runs (16 atoms, 4×4×4 k-mesh): 21 s (bands at 9 k-points) and 25 s (bands at 11 k-points) on 4 vCPUs (AMD EPYC).", "r²SCAN+SOC single point with band energies (16 atoms, 4×4×4 k-mesh, with a search for the band edges over many further k-points): 49 s on 16 vCPUs (AMD EPYC).", "Together these used 22 vCPU-minutes."]}}